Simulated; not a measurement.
{"material": "PbSnO₃/PbZrO₃ on PbZrO₃(001)", "family": "junctions of perovskite oxides", "design": {"substrate": "PbZrO3", "face": "001", "first": "PbSnO3", "second": "PbZrO3"}, "junction": "PbSnO₃/PbZrO₃ on PbZrO₃(001)", "structure": "perovskite", "substrate": "PbZrO₃", "face": "(001)", "method": {"program": "dft", "version": "0.2.0 for most permittivities and relaxations of superlattices", "settings": "PAW at 520 eV. Each layer is relaxed in r²SCAN as a strained bulk crystal. Its band edges are those of a dielectric-dependent hybrid, which is PBE0 with its share of exact exchange set once to the inverse of the layer's electronic permittivity in r²SCAN. r²SCAN adds the shifts from a finer k-mesh and from spin–orbit coupling. The potentials at the atoms of an r²SCAN superlattice line up the two layers, whose middles are held while the interfaces relax, and the barriers are the mean of its two interfaces'."}, "check_against_measurements": {"summary": "The barrier for holes was compared with five measured junctions (Schafranek et al., 2011; Treske et al., 2015; Baniecki et al., 2017; Kim et al., 2019; Hoffmann et al., 2026), which are too few for a verdict. Two of the five are photoemission values that their authors think 0.3 and 0.4 eV too small, and two more junctions were left out since laboratories disagree. Its mean error was 0.58 eV in a value, more than the measured values' mean size of 0.34 eV, and 0.43 eV in a change between two junctions, which beats predicting no change (0.73 eV) only through one of the five. Two barriers calculated as 1.1 eV were measured as 0.16 and 0.30 eV, and one calculated as −0.54 eV as 0.15 eV. HSE06, which hadn't been chosen beforehand, did better on the same five, with 0.37 eV in a value and 0.16 eV in a change. The barrier for electrons did worse than predicting no change, with a mean error of 1.2 eV on six junctions, whose values were derived from valence offsets and gaps, or from tunnelling fits that their authors call underestimates (Kim et al., 2017 and 2019; Cho et al., 2021). Alloys and the gaps are unchecked.", "properties": {"barrier for holes": {"bar": "missed, with too few cases, an error in a change of 0.43 eV, against a bar of 0.35 and 0.73 for predicting no change, and an error in a value of 0.58 eV, against a bar of 0.17", "least_change_taken_as_resolved": "0.75 eV"}}, "failed": {"barrier for electrons": "an error in a change of 0.83 eV, against a bar of 0.13 and 0.27 for predicting no change"}}, "warnings": "An alloy is one small ordered cell, the interfaces are undoped, and the atoms don't vibrate. Whether a layer could be grown, or would relax its strain, separate or take another structure, is untested. Each bulk layer keeps a centre of inversion, so a ferroelectric is calculated unpolarised. The superlattice's free planes can polarise. In five junctions with a titanate, barring their moves in the plane changed the r²SCAN line-up by up to 0.05 eV. Relaxed in the DFT code's r²SCAN, eleven alloys' lattice constants lay from 0.1% below to 0.8% above the interpolated ones, so an alloy's strains can be out by that much. Two B cations in equal amounts are in rock-salt order, whose gap may be far from a random alloy's. The layers share an AO plane at one interface and a BO₂ plane at the other, and the barriers are the mean of the two. Those planes leave no charge even where the cations' valences differ, so any electron gas is left out.", "definitions": "The barrier for electrons is the second layer's conduction edge less the first's, and that for holes is the first's valence edge less the second's. Of the four methods, the last is the result, and the only one that the check against measurements speaks of. The substrate only sets the lattice in the plane. Strain is positive under tension, against a lattice that in an alloy is interpolated linearly between calculated ones.", "barriers_from_the_first_layer_into_the_second_eV": {"r²SCAN": {"electrons": 1.176, "holes": -0.217}, "HSE06": {"electrons": 1.199, "holes": -0.334}, "dielectric-dependent hybrid": {"electrons": 1.182, "holes": -0.347}, "that hybrid with spin–orbit coupling": {"electrons": 0.867, "holes": -0.354}}, "calculated_alignment": "staggered (type II)", "layers": [{"material": "PbSnO₃", "is_an_ordered_model_of_an_alloy": false, "strains_along_the_cell_vectors_in_the_plane_percent": [1.51, 1.51], "principal_strains_in_the_plane_percent": [1.51, 1.51], "strain_along_the_growth_percent": -1.62, "mean_bonds_A": {"Sn–O": 2.077}, "mean_B_O_B_angles_degrees": {"in the plane": 161.5, "across the plane": 157.4}, "electronic_permittivity_r2scan": 5.59, "share_of_exact_exchange": 0.179, "orbitals_of_the_edges_r2scan": {"valence": {"O 2p": 0.752, "Pb 6s": 0.243}, "conduction": {"O 2s": 0.12, "O 2p": 0.288, "Sn 5s": 0.547, "Pb 6s": 0.044}}, "gap_eV": {"r²SCAN": 2.161, "HSE06": 2.84, "dielectric-dependent hybrid": 2.991, "that hybrid with spin–orbit coupling": 2.981}, "structure_before_relaxing_A": {"symbols": ["O", "O", "O", "O", "O", "O", "O", "O", "O", "O", "O", "O", "Sn", "Sn", "Sn", "Sn", "Pb", "Pb", "Pb", "Pb"], "cell": [[5.846, 0.0, 0.0], [0.0, 5.846, 0.0], [0.0, 0.0, 8.071063]], "positions": [[1.31535, 1.60765, -0.201788], [4.23835, 1.31535, 0.201788], [1.60765, 4.53065, -0.201788], [4.53065, 4.23835, 0.201788], [0.292284, 0.0, 2.017766], [2.630716, 2.923, 2.017766], [1.31535, 1.60765, 4.237319], [4.23835, 1.31535, 3.833744], [1.60765, 4.53065, 4.237319], [4.53065, 4.23835, 3.833744], [-0.292284, 0.0, 6.053297], [3.215284, 2.923, 6.053297], [0.0, 0.0, 0.0], [2.923, 2.923, 0.0], [0.0, 0.0, 4.035531], [2.923, 2.923, 4.035531], [2.923, 0.0, 2.017766], [0.0, 2.923, 2.017766], [2.923, 0.0, 6.053297], [0.0, 2.923, 6.053297]]}, "structure_after_relaxing_A": {"symbols": ["O", "O", "O", "O", "O", "O", "O", "O", "O", "O", "O", "O", "Sn", "Sn", "Sn", "Sn", "Pb", "Pb", "Pb", "Pb"], "cell": [[5.846, 0.0, 0.0], [0.0, 5.846, 0.0], [0.0, 0.0, 8.01206]], "positions": [[1.461389, 1.461632, 7.674819], [4.384389, 1.461368, 0.33724], [1.461611, 4.384632, 7.674819], [4.384611, 4.384368, 0.33724], [0.399877, -0.000156, 2.003015], [2.523123, 2.922844, 2.003015], [1.461389, 1.461632, 4.34327], [4.384389, 1.461368, 3.668789], [1.461611, 4.384632, 4.34327], [4.384611, 4.384368, 3.668789], [5.446123, 0.000156, 6.009045], [3.322877, 2.923156, 6.009045], [-0.0, -0.0, 0.0], [2.923, 2.923, 0.0], [0.0, -0.0, 4.00603], [2.923, 2.923, 4.00603], [3.022802, 0.000827, 2.003015], [-0.099802, 2.923827, 2.003015], [2.823198, -0.000827, 6.009045], [0.099802, 2.922173, 6.009045]]}}, {"material": "PbZrO₃", "is_an_ordered_model_of_an_alloy": false, "strains_along_the_cell_vectors_in_the_plane_percent": [0.0, 0.0], "principal_strains_in_the_plane_percent": [0.0, 0.0], "strain_along_the_growth_percent": -0.1, "mean_bonds_A": {"Zr–O": 2.107}, "mean_B_O_B_angles_degrees": {"in the plane": 157.4, "across the plane": 157.4}, "electronic_permittivity_r2scan": 5.93, "share_of_exact_exchange": 0.169, "orbitals_of_the_edges_r2scan": {"valence": {"O 2p": 0.764, "Pb 6s": 0.226, "Pb 6p": 0.005}, "conduction": {"O 2s": 0.13, "O 2p": 0.056, "Zr 4s": 0.01, "Zr 5s": 0.012, "Zr 4d": 0.181, "Pb 6p": 0.611}}, "gap_eV": {"r²SCAN": 3.12, "HSE06": 3.706, "dielectric-dependent hybrid": 3.826, "that hybrid with spin–orbit coupling": 3.495}, "structure_before_relaxing_A": {"symbols": ["O", "O", "O", "O", "O", "O", "O", "O", "O", "O", "O", "O", "Zr", "Zr", "Zr", "Zr", "Pb", "Pb", "Pb", "Pb"], "cell": [[5.846, 0.0, 0.0], [0.0, 5.846, 0.0], [0.0, 0.0, 8.267]], "positions": [[1.31535, 1.60765, -0.206687], [4.23835, 1.31535, 0.206687], [1.60765, 4.53065, -0.206687], [4.53065, 4.23835, 0.206687], [0.292283, 0.0, 2.06675], [2.630717, 2.923, 2.06675], [1.31535, 1.60765, 4.340187], [4.23835, 1.31535, 3.926813], [1.60765, 4.53065, 4.340187], [4.53065, 4.23835, 3.926813], [-0.292283, 0.0, 6.20025], [3.215283, 2.923, 6.20025], [0.0, 0.0, 0.0], [2.923, 2.923, 0.0], [0.0, 0.0, 4.1335], [2.923, 2.923, 4.1335], [2.923, 0.0, 2.06675], [0.0, 2.923, 2.06675], [2.923, 0.0, 6.20025], [0.0, 2.923, 6.20025]]}, "structure_after_relaxing_A": {"symbols": ["O", "O", "O", "O", "O", "O", "O", "O", "O", "O", "O", "O", "Zr", "Zr", "Zr", "Zr", "Pb", "Pb", "Pb", "Pb"], "cell": [[5.846, 0.0, 0.0], [0.0, 5.846, 0.0], [0.0, 0.0, 8.258414]], "positions": [[1.268742, 1.652184, 7.945999], [4.191742, 1.270816, 0.312415], [1.654258, 4.575184, 7.945999], [4.577258, 4.193816, 0.312415], [0.409885, 0.046191, 2.064603], [2.513115, 2.969191, 2.064603], [1.268742, 1.652184, 4.441622], [4.191742, 1.270816, 3.816792], [1.654258, 4.575184, 4.441622], [4.577258, 4.193816, 3.816792], [5.436115, -0.046191, 6.19381], [3.332885, 2.876809, 6.19381], [0.0, -0.0, 0.0], [2.923, 2.923, 0.0], [0.0, -0.0, 4.129207], [2.923, 2.923, 4.129207], [2.966443, -0.073087, 2.064603], [-0.043443, 2.849913, 2.064603], [2.879557, 0.073087, 6.19381], [0.043443, 2.996087, 6.19381]]}}], "superlattice": {"thicknesses_A": {"PbSnO₃": 22.0, "PbZrO₃": 26.8}, "atoms_held": [1, 3, 6, 8, 11, 14, 17, 20, 23, 26, 29, 31, 34, 36, 39, 42, 45, 48, 51, 53, 56, 59, 63, 66, 70, 73, 76, 79, 82, 85, 89, 92, 95, 98, 102, 105, 108, 111, 115, 118], "structure_before_relaxing_A": {"symbols": ["O", "O", "O", "O", "O", "O", "O", "O", "O", "O", "O", "O", "O", "O", "O", "O", "O", "O", "O", "O", "O", "O", "O", "O", "O", "O", "O", "O", "O", "O", "O", "O", "O", "Sn", "Sn", "Sn", "Sn", "Sn", "Sn", "Sn", "Sn", "Sn", "Sn", "Sn", "Pb", "Pb", "Pb", "Pb", "Pb", "Pb", "Pb", "Pb", "Pb", "Pb", "Pb", "O", "O", "O", "O", "O", "O", "O", "O", "O", "O", "O", "O", "O", "O", "O", "O", "O", "O", "O", "O", "O", "O", "O", "O", "O", "O", "O", "O", "O", "O", "O", "O", "O", "O", "O", "O", "O", "O", "O", "Zr", "Zr", "Zr", "Zr", "Zr", "Zr", "Zr", "Zr", "Zr", "Zr", "Zr", "Zr", "Zr", "Pb", "Pb", "Pb", "Pb", "Pb", "Pb", "Pb", "Pb", "Pb", "Pb", "Pb", "Pb", "Pb"], "cell": [[5.846, 0.0, 0.0], [0.0, 5.846, 0.0], [0.0, 0.0, 48.87301]], "positions": [[1.461389, 1.461632, 48.53577], [1.461389, 1.461632, 7.674819], [1.461389, 1.461632, 15.686879], [4.384389, 1.461368, 8.3493], [4.384389, 1.461368, 16.36136], [1.461611, 4.384632, 48.53577], [1.461611, 4.384632, 7.674819], [1.461611, 4.384632, 15.686879], [4.384611, 4.384368, 8.3493], [4.384611, 4.384368, 16.36136], [0.399877, 5.845844, 2.003015], [0.399877, 5.845844, 10.015075], [0.399877, 5.845844, 18.027135], [2.523123, 2.922844, 2.003015], [2.523123, 2.922844, 10.015075], [2.523123, 2.922844, 18.027135], [1.461389, 1.461632, 4.34327], [1.461389, 1.461632, 12.35533], [1.461389, 1.461632, 20.36739], [4.384389, 1.461368, 3.668789], [4.384389, 1.461368, 11.680849], [4.384389, 1.461368, 19.692909], [1.461611, 4.384632, 4.34327], [1.461611, 4.384632, 12.35533], [1.461611, 4.384632, 20.36739], [4.384611, 4.384368, 3.668789], [4.384611, 4.384368, 11.680849], [4.384611, 4.384368, 19.692909], [5.446123, 0.000156, 6.009045], [5.446123, 0.000156, 14.021105], [3.322877, 2.923156, 6.009045], [3.322877, 2.923156, 14.021105], [3.322877, 2.923156, 22.033165], [0.0, -0.0, 0.0], [0.0, -0.0, 8.01206], [0.0, -0.0, 16.02412], [2.923, 2.923, 8.01206], [2.923, 2.923, 16.02412], [0.0, -0.0, 4.00603], [0.0, -0.0, 12.01809], [0.0, -0.0, 20.03015], [2.923, 2.923, 4.00603], [2.923, 2.923, 12.01809], [2.923, 2.923, 20.03015], [3.022802, 0.000827, 2.003015], [3.022802, 0.000827, 10.015075], [3.022802, 0.000827, 18.027135], [5.746198, 2.923827, 2.003015], [5.746198, 2.923827, 10.015075], [5.746198, 2.923827, 18.027135], [2.823198, 5.845173, 6.009045], [2.823198, 5.845173, 14.021105], [0.099802, 2.922173, 6.009045], [0.099802, 2.922173, 14.021105], [0.099802, 2.922173, 22.033165], [1.268742, 1.652184, 23.785354], [1.268742, 1.652184, 32.043768], [1.268742, 1.652184, 40.302182], [4.191742, 1.270816, 24.410184], [4.191742, 1.270816, 32.668598], [4.191742, 1.270816, 40.927012], [4.191742, 1.270816, 0.312415], [1.654258, 4.575184, 23.785354], [1.654258, 4.575184, 32.043768], [1.654258, 4.575184, 40.302182], [4.577258, 4.193816, 24.410184], [4.577258, 4.193816, 32.668598], [4.577258, 4.193816, 40.927012], [4.577258, 4.193816, 0.312415], [0.409885, 0.046191, 26.162372], [0.409885, 0.046191, 34.420786], [0.409885, 0.046191, 42.6792], [2.513115, 2.969191, 26.162372], [2.513115, 2.969191, 34.420786], [2.513115, 2.969191, 42.6792], [1.268742, 1.652184, 28.539391], [1.268742, 1.652184, 36.797805], [1.268742, 1.652184, 45.056219], [4.191742, 1.270816, 27.914561], [4.191742, 1.270816, 36.172975], [4.191742, 1.270816, 44.431389], [1.654258, 4.575184, 28.539391], [1.654258, 4.575184, 36.797805], [1.654258, 4.575184, 45.056219], [4.577258, 4.193816, 27.914561], [4.577258, 4.193816, 36.172975], [4.577258, 4.193816, 44.431389], [5.436115, 5.799809, 22.033165], [5.436115, 5.799809, 30.291579], [5.436115, 5.799809, 38.549993], [5.436115, 5.799809, 46.808407], [3.332885, 2.876809, 30.291579], [3.332885, 2.876809, 38.549993], [3.332885, 2.876809, 46.808407], [-0.0, -0.0, 24.097769], [-0.0, -0.0, 32.356183], [-0.0, -0.0, 40.614597], [2.923, 2.923, 24.097769], [2.923, 2.923, 32.356183], [2.923, 2.923, 40.614597], [2.923, 2.923, 0.0], [-0.0, -0.0, 28.226976], [-0.0, -0.0, 36.48539], [-0.0, -0.0, 44.743804], [2.923, 2.923, 28.226976], [2.923, 2.923, 36.48539], [2.923, 2.923, 44.743804], [2.966443, 5.772913, 26.162372], [2.966443, 5.772913, 34.420786], [2.966443, 5.772913, 42.6792], [5.802557, 2.849913, 26.162372], [5.802557, 2.849913, 34.420786], [5.802557, 2.849913, 42.6792], [2.879557, 0.073087, 22.033165], [2.879557, 0.073087, 30.291579], [2.879557, 0.073087, 38.549993], [2.879557, 0.073087, 46.808407], [0.043443, 2.996087, 30.291579], [0.043443, 2.996087, 38.549993], [0.043443, 2.996087, 46.808407]]}, "structure_after_relaxing_A": {"symbols": ["O", "O", "O", "O", "O", "O", "O", "O", "O", "O", "O", "O", "O", "O", "O", "O", "O", "O", "O", "O", "O", "O", "O", "O", "O", "O", "O", "O", "O", "O", "O", "O", "O", "Sn", "Sn", "Sn", "Sn", "Sn", "Sn", "Sn", "Sn", "Sn", "Sn", "Sn", "Pb", "Pb", "Pb", "Pb", "Pb", "Pb", "Pb", "Pb", "Pb", "Pb", "Pb", "O", "O", "O", "O", "O", "O", "O", "O", "O", "O", "O", "O", "O", "O", "O", "O", "O", "O", "O", "O", "O", "O", "O", "O", "O", "O", "O", "O", "O", "O", "O", "O", "O", "O", "O", "O", "O", "O", "O", "Zr", "Zr", "Zr", "Zr", "Zr", "Zr", "Zr", "Zr", "Zr", "Zr", "Zr", "Zr", "Zr", "Pb", "Pb", "Pb", "Pb", "Pb", "Pb", "Pb", "Pb", "Pb", "Pb", "Pb", "Pb", "Pb"], "cell": [[5.846, 0.0, 0.0], [0.0, 5.846, 0.0], [0.0, 0.0, 48.87301]], "positions": [[1.491682, 1.391543, 48.574661], [1.461389, 1.461632, 7.674819], [1.462017, 1.473836, 15.694485], [4.384389, 1.461368, 8.3493], [4.428808, 1.523169, 16.336048], [1.410196, 4.344577, 48.57705], [1.461611, 4.384632, 7.674819], [1.461024, 4.396839, 15.694536], [4.384611, 4.384368, 8.3493], [4.340168, 4.446194, 16.336067], [0.35283, 5.668303, 2.002721], [0.399877, 5.845844, 10.015075], [0.366849, 6.009769, 18.017965], [2.613617, 2.783005, 2.02376], [2.523123, 2.922844, 10.015075], [2.556205, 3.08661, 18.018004], [1.478916, 1.427054, 4.314727], [1.461389, 1.461632, 12.35533], [1.406659, 1.547626, 20.319629], [4.329066, 1.385388, 3.708073], [4.384389, 1.461368, 11.680849], [4.428678, 1.537042, 19.729575], [1.450883, 4.356162, 4.319811], [1.461611, 4.384632, 12.35533], [1.516398, 4.470654, 20.319562], [4.455762, 4.304304, 3.709368], [4.384611, 4.384368, 11.680849], [4.340371, 4.460056, 19.729625], [5.463018, -0.126776, 6.012063], [5.446123, 0.000156, 14.021105], [3.311267, 2.803799, 6.015155], [3.322877, 2.923156, 14.021105], [3.233413, 3.091372, 22.022943], [-0.001462, 0.031377, -0.031092], [0.0, 0.0, 8.01206], [-0.006589, -0.005294, 16.014087], [2.923, 2.923, 8.01206], [2.929603, 2.917714, 16.014101], [-0.002584, 0.02451, 4.009948], [0.0, 0.0, 12.01809], [-0.001304, -0.014813, 20.019052], [2.930717, 2.945249, 4.022314], [2.923, 2.923, 12.01809], [2.924348, 2.90824, 20.019059], [2.996045, 0.236925, 1.994023], [3.022802, 0.000827, 10.015075], [3.001642, -0.180128, 18.024608], [5.776738, 3.160665, 2.002032], [5.746198, 2.923827, 10.015075], [5.767404, 2.742758, 18.02467], [2.827671, 5.990485, 6.003309], [2.823198, 5.845173, 14.021105], [0.09082, 3.077662, 6.001498], [0.099802, 2.922173, 14.021105], [0.07521, 2.671661, 22.023486], [1.343643, 1.617457, 23.834232], [1.268742, 1.652184, 32.043768], [1.313034, 1.600504, 40.287301], [4.402042, 1.511014, 24.386052], [4.191742, 1.270816, 32.668598], [4.185813, 1.256214, 40.87426], [4.334146, 1.368048, 0.238634], [1.579682, 4.540651, 23.83421], [1.654258, 4.575184, 32.043768], [1.607594, 4.523897, 40.288818], [4.367224, 4.433914, 24.385951], [4.577258, 4.193816, 32.668598], [4.58018, 4.180284, 40.8746], [4.457633, 4.31726, 0.220233], [0.359771, 0.181771, 26.153579], [0.409885, 0.046191, 34.420786], [0.326357, -0.16459, 42.677624], [2.563694, 3.105112, 26.153531], [2.513115, 2.969191, 34.420786], [2.588908, 2.756376, 42.669715], [1.404145, 1.553153, 28.51501], [1.268742, 1.652184, 36.797805], [1.51585, 1.385088, 45.02379], [4.452331, 1.561304, 27.924561], [4.191742, 1.270816, 36.172975], [4.304648, 1.360853, 44.458594], [1.519122, 4.476187, 28.514798], [1.654258, 4.575184, 36.797805], [1.398311, 4.302974, 45.022611], [4.316895, 4.484266, 27.924789], [4.577258, 4.193816, 36.172975], [4.463262, 4.282213, 44.478195], [5.535663, 6.014479, 22.023012], [5.487634, 5.99953, 30.286011], [5.436115, 5.799809, 38.549993], [5.507246, 5.686289, 46.815059], [3.281335, 3.076685, 30.286066], [3.332885, 2.876809, 38.549993], [3.256336, 2.751052, 46.798904], [-0.000413, -0.049755, 24.098698], [0.0, 0.0, 32.356183], [-0.003199, 0.047145, 40.595671], [2.923293, 2.873295, 24.098571], [2.923, 2.923, 32.356183], [2.924881, 2.970154, 40.591864], [2.917145, 2.976254, -0.029637], [-0.006323, -0.047284, 28.224804], [0.0, 0.0, 36.48539], [0.002273, 0.067212, 44.745392], [2.929401, 2.875759, 28.224785], [2.923, 2.923, 36.48539], [2.914048, 2.987697, 44.731891], [2.969459, 5.553397, 26.138546], [2.966443, 5.772913, 34.420786], [2.978678, 6.125043, 42.70134], [5.799077, 2.630644, 26.138566], [5.802557, 2.849913, 34.420786], [5.792206, 3.205025, 42.705254], [2.847673, -0.251083, 22.02341], [2.86538, -0.215905, 30.247778], [2.879557, 0.073087, 38.549993], [2.864419, 0.299304, 46.818361], [0.057924, 2.707147, 30.24774], [0.043443, 2.996087, 38.549993], [0.037457, 3.219088, 46.801301]]}}, "run_times": ["r²SCAN relaxation of a strained layer in the DFT code, 4 runs (20 atoms): 27 to 159 s each on 16 vCPUs (AMD EPYC, Intel Xeon).", "r²SCAN bands and permittivity of a strained layer in the DFT code, 2 runs (20 atoms): 106 to 145 s each on 16 vCPUs (Intel Xeon).", "r²SCAN, HSE06, dielectric-dependent hybrid and spin–orbit levels of a strained layer in the DFT code, 2 runs (20 atoms): 105 to 181 s each on 16 vCPUs (AMD EPYC, Intel Xeon).", "r²SCAN relaxation of the superlattice (120 atoms): 806 s on 16 vCPUs (Intel Xeon)."]}